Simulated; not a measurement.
{"formula": "PbMgSn2Br8", "space_group": "P2/m", "property": "refractive index and optical absorption", "method": {"name": "r²SCAN with spin–orbit coupling, by independent particles, with the shift that would give HSE06's gap without the coupling, and without excitons, local fields or phonons", "program": "dft", "known_error": "In our tests it missed 15 measured gaps of compounds of Tl, Pb or Bi by 0.4 eV on average, mostly too low, and eight refractive indices were 4% too high."}, "notes": ["Each transition is smeared by 0.1 eV, which limits how well an onset is placed.", "In our tests on five halides of Tl or Pb, HSE06's gap with the coupling was 0.4 to 1.0 eV narrower than the measured one.", "The remaining notes are on the crystal's structure and ground state.", "Without spin–orbit coupling, the gap in r²SCAN+rVV10 of a halide of Tl or Pb is typically about 10% too narrow.", "With spin–orbit coupling a gap in r²SCAN+rVV10 is usually too narrow, so it needn't be nearer the real one than the gap without."], "structure": {"cell": {"a": 6.567, "b": 8.587, "c": 6.935, "beta": 90.47}, "sites": [["Pb", "1a", 0, 0, 0], ["Mg", "1b", 0, 0.5, 0], ["Sn", "2l", 0.5, 0.2627, 0.5], ["Br", "2m", 0.2533, 0, 0.6421], ["Br", "2n", 0.2255, 0.5, 0.673], ["Br", "4o", 0.2415, 0.2759, 0.1446]], "relaxed_in": "r²SCAN+rVV10", "starting_structure": "a calculated one from the Alexandria database"}, "values": {"refractive_index_at_long_wavelengths": 2.24, "electronic_permittivity": 5.02, "refractive_index_at_589_nm": 2.41, "birefringence_at_long_wavelengths": 0.03, "birefringence_at_589_nm": 0.009, "abbe_number": null, "onset_of_direct_absorption_at_1_per_μm_eV": 2.72, "onset_above_band_gap_eV": 0.05, "onset_of_direct_absorption_at_10_per_μm_eV": 3.06, "direct_absorption_at_589_nm_per_μm": 0, "efficiency_of_an_ideal_solar_cell_0.5_μm_thick_by_direct_absorption_percent": 8.3}, "ground_state": {"method": "r²SCAN+rVV10", "program": "dft", "energy_above_hull_meV_per_atom": 64, "magnetic_order": "none"}, "notes_on_the_results": {"notes": ["Every transition is moved up by 0.37 eV, which without the coupling would make the least direct gap 3.20 eV, as in HSE06. The coupling narrows r²SCAN's least direct gap by 0.52 eV, to 2.30 eV, which the shift makes 2.68 eV. It narrows r²SCAN's band gap by 0.37 eV, and the same change turns the 3.04 eV in HSE06 into 2.67 eV.", "Some polarisation reaches 1 per μm at 2.68 eV, and at 2.92 eV all of them do, a spread of 0.24 eV. The first polarisation lies at 17° from c and the last at 16° from a, 90° apart.", "Up to 10 eV, the mean ε₂, smoothed by 0.1 eV, has peaks of 2.2 at 3.2 eV and 7.5 at 5.0 eV.", "The mean index rises by 0.1883 from 656 to 486 nm, for an Abbe number of 7.5, which doesn't count, since the crystal absorbs at or near those wavelengths.", "Sunlight (AM1.5G) offers 4.3 mA/cm² above the band gap of 2.67 eV, of which a film 500 nm thick on a mirror, with no reflection at its front, absorbs 3.8. With only the radiative loss of a perfect absorber with that gap, a film's efficiency would be 8.3%.", "Without the coupling, by the same functional and shift, absorption would reach 1 per μm at 3.20 eV, which is 0.16 eV above its band gap of 3.04 eV; the spread between polarisations would be 0.22 eV; the index at 589 nm would be 2.35; the Abbe number would be 10.7; a film's efficiency would be 2.6%."]}, "run_times": {"this_property": ["r²SCAN single point, 2 runs (12 atoms): 4 s (24 k-points) and 9 s (96 k-points) on 4 vCPUs (AMD EPYC).", "r²SCAN single point with band energies, 3 runs (12 atoms, 24 k-points): from 5 s (bands at 68 k-points) to 16 s (bands at 51 k-points) on 16 vCPUs, summing to 26 s.", "HSE06 single point with band energies (12 atoms, 36 k-points, bands at 8 k-points): 39 s on 16 vCPUs (Intel Xeon).", "r²SCAN+SOC single point with band energies (12 atoms, 24 k-points, with a search for the band edges over many further k-points): 7 s on 16 vCPUs (AMD EPYC).", "r²SCAN+SOC single point with independent-particle optics (12 atoms, 36 k-points, 972-point k-mesh for the optics, 244 bands): 11 min on 16 vCPUs (Intel Xeon).", "r²SCAN single point with independent-particle optics (12 atoms, 36 k-points, 972-point k-mesh for the optics, 122 bands): 1.9 min on 16 vCPUs (Intel Xeon).", "r²SCAN single point with independent-particle optics (12 atoms, 48 k-points, 24-point k-mesh for the optics, 122 bands, k·p interpolation between the k-points): 44 s on 4 vCPUs (AMD EPYC).", "Together these used 3.9 vCPU-hours."]}}